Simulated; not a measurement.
{"formula": "HfAgZn14", "space_group": "Amm2", "property": "electric field gradients and quadrupole couplings", "method": {"name": "r²SCAN", "program": "dft", "known_error": "In our tests on 74 crystals, 83 quadrupole couplings of various elements lay typically 10% from the measured ones, and within 25% four times in five, though small ones can be far off."}, "notes": ["The gradients are for atoms at rest. Vzz is the tensor's principal value of largest size. A coupling is the size of eQVzz/h, for the isotope's tabulated quadrupole moment Q (Stone, IAEA, INDC(NDS)-0833, 2021). A site's number counts its element's sites in the structure's order.", "Spin–orbit coupling is left out, which can move the gradients at and beside Hf. In our tests it moved some heavy elements' by next to nothing, and Bi's in Bi₂Se₃ by over half."], "caution": "Some of these results are doubtful; see the notes after them.", "structure": {"cell": {"a": 8.428, "b": 6.283, "c": 9.162}, "sites": [["Hf", "2a", 0, 0, 0], ["Ag", "2a", 0, 0, 0.4391], ["Zn", "2b", 0.5, 0, 0.414], ["Zn", "2b", 0.5, 0, 0.9815], ["Zn", "4c", 0.2456, 0, 0.2419], ["Zn", "4c", 0.2574, 0, 0.8044], ["Zn", "4d", 0, 0.205, 0.7212], ["Zn", "4e", 0.5, 0.2116, 0.7006], ["Zn", "8f", 0.2581, 0.2153, 0.5252]], "relaxed_in": "r²SCAN", "starting_structure": "a calculated one from the Alexandria database"}, "values": {"sites": {"Hf": {"Vzz_1e21_V_per_m2": 4.9, "asymmetry": 0.06, "isotope": "177Hf", "quadrupole_coupling_size_MHz": 400, "highest_NQR_line_MHz": 85.6}, "Ag": {"Vzz_1e21_V_per_m2": -6.74, "asymmetry": 0.01}, "Zn1": {"Vzz_1e21_V_per_m2": -3.51, "asymmetry": 0.96, "Vzz_axis": "along a", "isotope": "67Zn", "quadrupole_coupling_size_MHz": 10.4, "highest_NQR_line_MHz": 2.76}, "Zn2": {"Vzz_1e21_V_per_m2": -1.27, "asymmetry": 0.65, "Vzz_axis": "along b", "isotope": "67Zn", "quadrupole_coupling_size_MHz": 3.76, "highest_NQR_line_MHz": 1.05}, "Zn3": {"Vzz_1e21_V_per_m2": -3.97, "asymmetry": 0.08, "Vzz_axis": "towards a neighbouring Zn", "isotope": "67Zn", "quadrupole_coupling_size_MHz": 11.7, "highest_NQR_line_MHz": 3.51}, "Zn4": {"Vzz_1e21_V_per_m2": -5.46, "asymmetry": 0.6, "Vzz_axis": "towards a neighbouring Hf", "isotope": "67Zn", "quadrupole_coupling_size_MHz": 16.1, "highest_NQR_line_MHz": 4.55}, "Zn5": {"Vzz_1e21_V_per_m2": -6.76, "asymmetry": 0.15, "Vzz_axis": "towards a neighbouring Hf", "isotope": "67Zn", "quadrupole_coupling_size_MHz": 20.0, "highest_NQR_line_MHz": 5.96}, "Zn6": {"Vzz_1e21_V_per_m2": 2.54, "asymmetry": 0.03, "Vzz_axis": "towards a neighbouring Zn", "isotope": "67Zn", "quadrupole_coupling_size_MHz": 7.48, "highest_NQR_line_MHz": 2.24}, "Zn7": {"Vzz_1e21_V_per_m2": -2.55, "asymmetry": 0.92, "Vzz_axis": "at 40° to its shortest bond (to Zn)", "isotope": "67Zn", "quadrupole_coupling_size_MHz": 7.54, "highest_NQR_line_MHz": 2.02}}}, "ground_state": {"method": "r²SCAN", "program": "dft", "energy_above_hull_meV_per_atom": 77, "magnetic_order": "none"}, "notes_on_the_results": {"notes": ["At Zn2, a coarser mesh of k-points changes the gradient by 9%.", "At Hf and Ag, a coarser mesh of k-points may change the gradient by up to a quarter, or by 0.04 × 10²¹ V/m² where it is small.", "Where the asymmetry is near 1, Vzz's sign and axis say little."]}, "run_times": {"this_property": ["r²SCAN single point with electric field gradients, 2 runs (16 atoms): 40 s (360 k-points) and 52 s (768 k-points) on 16 vCPUs (Intel Xeon)."]}}